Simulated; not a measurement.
{"formula": "KYbSiS4", "space_group": "P2_1", "property": "the gap in a hybrid made for molecules, with unscreened exchange at long range", "method": {"name": "a long-range corrected hybrid, starting from the crystal as relaxed in r²SCAN", "program": "dft", "settings": {"hybrid": "LC-wPBE"}, "run_in": "LC-ωPBE", "as_run": ["The DFT code calculated the crystal as relaxed in r²SCAN, with no atom moved and in its magnetic order, in LC-ωPBE, which has no exact exchange at short range and 100% at long range, on PBE."], "in_general": "CAM-B3LYP (Yanai et al., 2004) and LC-ωPBE (Vydrov and Scuseria, 2006) lack a crystal's screening. Spin–orbit coupling and zero-point motion are left out. Allowing for those, in our tests CAM-B3LYP's gaps were 1 to 3 eV too wide in semiconductors and main-group oxides, and LC-ωPBE's 4 to 5, reaching 5 and 7 with partly filled d shells. CAM-B3LYP was within about 1 eV in alkali halides and alkaline-earth fluorides. The DFT code gives the levels and the moments. Our own scripts find the band edges, taking levels between the k-mesh's points from a like hybrid of shorter range."}, "notes": ["The DFT code calculated the crystal as relaxed in r²SCAN, with no atom moved and in its magnetic order, in LC-ωPBE, which has no exact exchange at short range and 100% at long range, on PBE."], "values": {"band_gap_by_LC-ωPBE_in_eV": 6.11}, "structure": {"cell": {"a": 6.398, "b": 6.619, "c": 8.54, "beta": 107.35}, "sites": [["K", "2a", 0.2347, 0, 0.4359], ["Yb", "2a", 0.2658, 0.97, 0.947], ["Si", "2a", 0.2797, 0.5182, 0.1737], ["S", "2a", 0.0735, 0.5758, 0.9329], ["S", "2a", 0.0827, 0.5195, 0.3313], ["S", "2a", 0.4779, 0.2479, 0.7804], ["S", "2a", 0.4717, 0.2515, 0.1973]], "relaxed_in": "r²SCAN", "starting_structure": "a measured one from the Crystallography Open Database"}, "notes_on_the_results": {"notes": ["Band gap (LC-ωPBE): 6.11 eV, direct. That is in the zone of the magnetic cell, which is twice as large as the crystal's primitive cell and folds its bands. r²SCAN's own gap is 0.26 eV, and direct.", "Moments in LC-ωPBE: Yb 0.92 (0.71 before) μB, with a net moment of 0.00 μB per formula unit."]}, "run_times": {"this_calculation": ["LC-ωPBE single point (28 atoms, 12 k-points, spin-polarised): 24 min on 32 vCPUs (AMD EPYC).", "The DFT code, double-range-separated hybrid single point with band energies (28 atoms, 12 k-points, bands at 5 k-points, spin-polarised): 15 min on 32 vCPUs (AMD EPYC).", "Together these used 21 vCPU-hours."]}}